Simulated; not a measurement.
{"material": "Al0.75Sc0.25N with Ca on 8.33% of the cation sites and Ti on 8.33% of the cation sites, stress-free", "series": ["Wurtzites with 4 Ca on cation sites and 4 Ti on cation sites, in a cell of 48 formula units, stress-free: the host changes", "Al0.75Sc0.25N with 4 X on cation sites and 4 Ti on cation sites, in a cell of 48 formula units, stress-free: the element X changes", "Al0.75Sc0.25N with n Ca on cation sites and n Ti on cation sites, in a cell of 48 formula units, stress-free: the number n changes", "Al0.75Sc0.25N with 4 Ca on cation sites and 4 X on cation sites, in a cell of 48 formula units, stress-free: the element X changes"], "method": "Plane-wave PAW DFT in our DFT code, with static nuclei, in a neutral periodic cell of 48 formula units, Al28Sc12Ti4Ca4N48. Structures were searched with the learned potential PET-MAD, which also proposed the steps, and relaxed on r²SCAN+rVV10's forces at the k-point (¼, ¼, ¼). Values in r²SCAN, PBEsol and LDA are each relaxed again in that functional, on its own lattice, and HSE06's are single points on the r²SCAN+rVV10 structures. Energies, gaps and charges are taken on four k-points that include Γ, after a search for lower electronic states, which also tries spin in the main method, and in the others if the gap is narrow. A gap is between the last filled and the first empty level there, a defect's included. The smooth cutoff is centred at 570 eV, or 510 eV in HSE06. The cell's size and c/a are free, and it keeps its hexagonal shape. The cations are in one fixed quasi-random arrangement. VASP 6.6.1 repeated the r²SCAN+rVV10 points at (¼, ¼, ¼) and 600 eV. Coordinations are Hoppe's effective ones, with their weighted bond lengths. The dopants' and vacancies' sites aren't searched again in the reversed state, so it can differ in energy. Uniform reversal is a climbing elastic band on which the columns of atoms along c are held in step. The atoms are otherwise free. A barrier is its top over the starting state. That top wasn't tested for a second unstable direction, so a lower way may lie beside it. The polarisation is half the charge that a reversal moves along c, by Berry phases. Those phases, and the images' and the reversed state's energies, are at (¼, ¼, ¼). The steepest slope is the field along c at which the band's own path would run downhill throughout. Nothing is relaxed in a field, so it only estimates the intrinsic coercive field. Real films switch by nuclei and moving walls, at lower fields. The free path holds no atoms, and its barrier depends on the cell's size. It was searched with PET-MAD, on which its way between the saddles rests. The other methods have only the saddle that is highest in the main one.", "known_errors": ["The checks against measurements give mean differences, for r²SCAN+rVV10 unless another method is named. Our marks were set beforehand. A value's is in brackets, and changes between compositions or stresses have to be within 50% of their size, with 80% going the right way.", "The polarisation, against the remanent one of AlScN, AlBN, AlYN, AlGdN, GaScN and ZnMgO films: 7% off on 15 values (mark 10%); the changes are 37% off; 6 of 6 go the right way. This met our marks.", "The steepest slope of a uniform reversal's energy against its polarisation, in stress-free cells, against alloy films' coercive fields: 4.0 times as large on 9 values (mark 50%). This missed our marks. In clamped AlScN it's 6 times. Films switch by nuclei and moving walls.", "That slope's relative changes, against those of coercive fields: the changes are 39% off; 12 of 14 go the right way. This met our marks.", "Barriers have no measured values. Other dopants weren't checked, nor the effects of vacancies.", "VASP's r²SCAN+rVV10 differs by 1% on 6 barriers (of 228 meV per formula unit on average).", "In undoped crystals, on 24 barriers (of 409 meV per formula unit on average), the differences from the RPA are 3% for r²SCAN+rVV10, 4% for r²SCAN, 8% for PBEsol, 4% for LDA and 2% for HSE06.", "The free path is searched twice, the second time harder, and the lower sound one is kept. ", "Our DFT code warns that the Berry phases' mesh is coarse, but 2×2×4 k-points changed 7 polarisations by 0.2% at most.", "Another quasi-random arrangement of the dopants changed 12 uniform barriers by 4% on average, and 19 meV per formula unit at most."], "starting_state": {"r²SCAN+rVV10": {"a_A": 3.304, "c_A": 5.012, "c_over_a": 1.517, "mean_u": 0.3979, "least_and_most_buckling_of_a_column_A": [0.25, 0.67], "volume_per_cation_site_A3": 23.69, "by_element": {"Al": {"coordination": 3.9, "bond_A": 1.905, "bader_charge_e": 2.49}, "Ti": {"coordination": 3.9, "bond_A": 1.93, "bader_charge_e": 2.03}, "Sc": {"coordination": 4.0, "bond_A": 2.092, "bader_charge_e": 1.89}, "Ca": {"coordination": 4.1, "bond_A": 2.269, "bader_charge_e": 1.43}, "N": {"coordination": 3.6, "bond_A": 1.946, "bader_charge_e": -2.21}}}, "gap_eV": {"r²SCAN+rVV10": 1.93, "HSE06": 2.8}}, "uniform_reversal": {"by the layered hexagonal structure": {"motion": "Each buckled layer flattens, and buckles the other way.", "barrier_meV_per_formula_unit": {"r²SCAN+rVV10": 86.5, "r²SCAN": 96.2, "PBEsol": 55.8, "LDA": 47.6, "HSE06": 87.3, "r²SCAN+rVV10 in VASP": 85.6}, "polarisation_uC_per_cm2": {"r²SCAN+rVV10": 106.5, "r²SCAN": 107.3, "PBEsol": 104.1, "LDA": 103.7}, "steepest_slope_as_a_field_there_and_back_MV_per_cm": {"r²SCAN+rVV10": [12.6, 10.5], "r²SCAN": [14.0, 11.8], "PBEsol": [8.7, 7.0], "LDA": [7.8, 5.9]}, "reversed_state's_energy_meV_per_formula_unit": {"r²SCAN+rVV10": 19.1, "r²SCAN": 18.7, "PBEsol": 17.2, "LDA": 17.8}, "r²SCAN+rVV10": {"anions'_mean_travel_against_the_cations_A": 1.027, "effective_charge_of_an_anion_over_that_travel_e": -3.07, "images": {"charge_switched_uC_per_cm2": [0.0, 6.7, 16.8, 31.7, 53.1, 82.8, 111.3, 139.3, 164.7, 183.3, 196.5, 205.8, 212.9], "energy_meV_per_formula_unit": [0.0, 5.9, 23.6, 49.6, 72.9, 80.6, 81.7, 85.8, 77.3, 57.8, 37.8, 24.2, 19.1], "largest_force_left_eV_per_A": 0.04}}, "top": {"r²SCAN+rVV10": {"a_A": 3.444, "c_A": 4.415, "c_over_a": 1.282, "mean_u": 0.529, "least_and_most_buckling_of_a_column_A": [-0.16, -0.06], "volume_per_cation_site_A3": 22.67, "by_element": {"Al": {"coordination": 4.1, "bond_A": 1.954, "bader_charge_e": 2.5}, "Ti": {"coordination": 4.4, "bond_A": 1.984, "bader_charge_e": 2.05}, "Sc": {"coordination": 4.7, "bond_A": 2.115, "bader_charge_e": 1.88}, "Ca": {"coordination": 4.8, "bond_A": 2.259, "bader_charge_e": 1.4}, "N": {"coordination": 4.1, "bond_A": 2.0, "bader_charge_e": -2.22}}}, "gap_eV": {"r²SCAN+rVV10": 1.44, "HSE06": 2.27}}}}, "lowest_free_path_found": {"search": "PET-MAD relaxed 10 paths, towards 1 reversed state. The one that was kept, by its r²SCAN+rVV10 top, began as the route by the layered hexagonal structure, taken by single columns. It has 18 high summits in PET-MAD, of which r²SCAN+rVV10 refined 1.", "barrier_meV_per_formula_unit": {"r²SCAN+rVV10": 60.3, "r²SCAN": 59.2, "PBEsol": 53.5, "HSE06": 58.5, "r²SCAN+rVV10 in VASP": 60.8}, "r²SCAN+rVV10": {"barrier_eV_per_cell": 2.89, "barrier_over_the_lowest_uniform_one": 0.7, "columns_at_the_top": {"under a fifth of the way": 6, "on their way": 3, "over four fifths of the way": 15}}, "top": {"r²SCAN+rVV10": {"a_A": 3.337, "c_A": 4.932, "c_over_a": 1.478, "mean_u": 0.5296, "least_and_most_buckling_of_a_column_A": [-0.59, 0.62], "volume_per_cation_site_A3": 23.78, "by_element": {"Al": {"coordination": 3.9, "bond_A": 1.904, "bader_charge_e": 2.49}, "Ti": {"coordination": 3.9, "bond_A": 1.935, "bader_charge_e": 2.04}, "Sc": {"coordination": 3.9, "bond_A": 2.087, "bader_charge_e": 1.88}, "Ca": {"coordination": 4.4, "bond_A": 2.287, "bader_charge_e": 1.43}, "N": {"coordination": 3.5, "bond_A": 1.945, "bader_charge_e": -2.21}}}, "gap_eV": {"r²SCAN+rVV10": 2.07, "HSE06": 2.91}}}, "changes": {"from": "AlN with Sc on 25% of the cation sites, stress-free", "the barrier to uniform reversal by the layered hexagonal structure, in meV per formula unit": {"r²SCAN+rVV10": -30.9, "r²SCAN": -30.6, "PBEsol": -29.6, "LDA": -32.2, "HSE06": -28.0, "methods_agree_on_the_sign": "yes"}, "the barrier on the lowest free path found, in meV per formula unit": {"r²SCAN+rVV10": -14.9, "r²SCAN": -14.0, "PBEsol": -17.9, "HSE06": -13.8, "methods_agree_on_the_sign": "yes among these, but there is no value in LDA"}, "the polarisation that reverses by the layered hexagonal structure, in μC/cm²": {"r²SCAN+rVV10": -10.4, "r²SCAN": -10.0, "PBEsol": -11.5, "LDA": -12.9, "methods_agree_on_the_sign": "yes"}}, "r²SCAN+rVV10_structure_at_the_top_by_the_layered_hexagonal_structure": {"cell_A": [[10.331, 0.0, 0.0], [0.0, 11.929, 0.0], [0.0, 0.0, 8.829]], "fractional_positions": {"Al": "0.0006 0.0034 0.9652; 0.1596 0.2480 0.9666; 0.0005 0.1618 0.2126; 0.1697 0.4060 0.2051; 0.0030 0.0026 0.4658; 0.9992 0.1617 0.7190; 0.0008 0.4943 0.9764; 0.1614 0.9231 0.2211; 0.0061 0.4953 0.4581; 0.1664 0.7517 0.4634; 0.0002 0.6666 0.7187; 0.1588 0.9190 0.7114; 0.3316 0.1693 0.2124; 0.4949 0.4138 0.2125; 0.5065 0.2558 0.4599; 0.3286 0.4974 0.9659; 0.4993 0.7527 0.9645; 0.4996 0.9214 0.2106; 0.4940 0.7487 0.4673; 0.4987 0.9175 0.7210; 0.8440 0.2442 0.9612; 0.6736 0.1657 0.2239; 0.8367 0.2457 0.4726; 0.6705 0.1665 0.7077; 0.8310 0.7581 0.9648; 0.8350 0.9268 0.2147; 0.6638 0.4977 0.4621; 0.8404 0.9254 0.7137", "Ti": "0.1638 0.2477 0.4669; 0.1577 0.4133 0.7296; 0.8405 0.4132 0.7124; 0.6690 0.6745 0.7192", "Sc": "0.1560 0.7539 0.9718; 0.3251 0.9981 0.9709; 0.5057 0.2484 0.9808; 0.3305 0.9965 0.4678; 0.3353 0.1683 0.7238; 0.5055 0.4146 0.7238; 0.3338 0.6681 0.2174; 0.3296 0.4951 0.4684; 0.3281 0.6732 0.7184; 0.6724 0.0004 0.9678; 0.8379 0.4017 0.2211; 0.6613 0.6761 0.2146", "Ca": "0.9953 0.6648 0.2205; 0.6628 0.0013 0.4695; 0.6755 0.5010 0.9777; 0.8405 0.7533 0.4661", "N": "0.0008 0.0052 0.2304; 0.1644 0.2458 0.2319; 0.0043 0.1649 0.4853; 0.1538 0.4051 0.4924; 0.0058 0.0058 0.7346; 0.1526 0.2505 0.7333; 0.0025 0.1656 0.9794; 0.1648 0.4124 0.9750; 0.0151 0.4784 0.2329; 0.1752 0.7673 0.2346; 0.0263 0.6485 0.5000; 0.1547 0.9136 0.4786; 0.9998 0.4977 0.7346; 0.1548 0.7610 0.7305; 0.9850 0.6545 0.9610; 0.1518 0.9237 0.9887; 0.3328 0.0075 0.2290; 0.4991 0.2481 0.2330; 0.3359 0.1823 0.4795; 0.5064 0.4134 0.4833; 0.3272 0.9932 0.7300; 0.5138 0.2440 0.7338; 0.3195 0.1750 0.9842; 0.4813 0.4175 0.9838; 0.3270 0.4832 0.2300; 0.4954 0.7655 0.2317; 0.3317 0.6716 0.4810; 0.4850 0.9002 0.4912; 0.3190 0.4930 0.7339; 0.5060 0.7565 0.7345; 0.3391 0.6600 0.9773; 0.4951 0.9091 0.9767; 0.6636 0.0039 0.2167; 0.8413 0.2318 0.2438; 0.6682 0.1900 0.4784; 0.8415 0.4147 0.4855; 0.6640 0.0051 0.7333; 0.8379 0.2427 0.7210; 0.6868 0.1759 0.9888; 0.8596 0.3980 0.9760; 0.6578 0.4913 0.2442; 0.8198 0.7726 0.2129; 0.6440 0.6567 0.4917; 0.8538 0.9322 0.4939; 0.6865 0.5027 0.7209; 0.8332 0.7554 0.7388; 0.6637 0.6877 0.9696; 0.8488 0.9188 0.9703"}}, "notes_on_the_results": {"doubts": ["In LDA no saddle was found near the free path's top, so it has no value there."]}, "run_times": ["one route's r²SCAN+rVV10 relaxations and elastic bands in our DFT code, with starts and steps from PET-MAD (96 atoms): 823 s on 8 vCPUs (AMD EPYC 9755).", "a search for paths with PET-MAD, and its r²SCAN+rVV10 saddles in our DFT code, 2 runs (96 atoms): 2,566 to 4,460 s each on 16 vCPUs (Intel Xeon 6975P-C).", "r²SCAN+rVV10 single points in our DFT code, with a search for lower electronic states and Bader charges (96 atoms): 844 s on 8 vCPUs (AMD EPYC 9755).", "the phases, bands and saddle relaxed again in r²SCAN, in our DFT code, with steps from PET-MAD (96 atoms): 665 s on 8 vCPUs (AMD EPYC 9755).", "r²SCAN single points in our DFT code, with a search for lower electronic states (96 atoms): 717 s on 8 vCPUs (AMD EPYC 9755).", "the phases, bands and saddle relaxed again in PBEsol, in our DFT code, with steps from PET-MAD (96 atoms): 663 s on 8 vCPUs (AMD EPYC 9755).", "PBEsol single points in our DFT code, with a search for lower electronic states (96 atoms): 200 s on 8 vCPUs (AMD EPYC 9755).", "the phases, bands and saddle relaxed again in LDA, in our DFT code, with steps from PET-MAD (96 atoms): 737 s on 8 vCPUs (AMD EPYC 9755).", "LDA single points in our DFT code, with a search for lower electronic states (96 atoms): 143 s on 8 vCPUs (AMD EPYC 9755).", "HSE06 single points in our DFT code, with a search for lower electronic states (96 atoms): 76 s on one H100.", "r²SCAN+rVV10 single points in our DFT code, with a search for lower electronic states and Berry phases (96 atoms): 645 s on 8 vCPUs (AMD EPYC 9755).", "r²SCAN single points in our DFT code, with a search for lower electronic states and Berry phases (96 atoms): 560 s on 8 vCPUs (AMD EPYC 9755).", "PBEsol single points in our DFT code, with a search for lower electronic states and Berry phases (96 atoms): 147 s on 8 vCPUs (AMD EPYC 9755).", "LDA single points in our DFT code, with a search for lower electronic states and Berry phases (96 atoms): 118 s on 8 vCPUs (AMD EPYC 9755)."]}